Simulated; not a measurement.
{"step": "CFC(O)O* → CC(O)O* + F*", "face": "Ir(111)", "about": "Part of a network of reactions for the thermal atomic layer deposition of Ir on itself. The slab was cut from the crystal at rev-vdW-DF2's lattice (a = 3.859 Å), and is 11.1 Å thick, with its lowest 67% of atoms held. In rev-vdW-DF2's tests of this slab with Cl, CO and an adatom, a finer k-mesh than the energies' moved an energy of adsorption by up to 0.02 eV (1.0%), a wider cell (where the site was the same) by 0.05 eV (2.3%), and more held layers by 0.06 eV (2.9%), where the percentages are of those energies' mean size.", "method": "Plane-wave PAW DFT in our DFT code. rev-vdW-DF2 made the structures and vibrations, from starts that learned potentials proposed, and r²SCAN+rVV10, optB88-vdW and RPBE are single points on those structures. optB88-vdW is close kin to rev-vdW-DF2, so their agreement shows little, and RPBE has no dispersion, so it binds large fragments too weakly. A star marks what is adsorbed. Each fragment is alone in its cell on a clean face, where a film that grows is crowded and rough. Energies are electronic, with no zero-point energy unless they say so. The slab is Ir96, with its lowest 64 atoms held, in a cell of 1.03 nm² by 27.5 Å, with a dipole correction. Its k-mesh is 2×2 shifted for structures and 3×3 shifted for energies, which are extrapolated from a Gaussian smearing of 0.2 eV. Each energy had a search for lower electronic states. rev-vdW-DF2's also tested for a magnet, and the other methods have spin only where it found one. Wavenumbers are with the slab held still, so by the reduced mass the stretch of a bond to one of its atoms is too low, by up to about half where that atom is much the lighter. Reactants and products are each at their lowest found, and apart, from runs that aren't among those timed here. Atoms count as bonded within 1.22 times the sum of their covalent radii plus 0.1 Å, and hollows of different stacking aren't told apart.", "search": "The learned potential PET-MAD began 18 scans and 40 guesses with the bonds half made, and refined the lowest, which it also tried at 24 other places. Another learned potential climbed from 32 copies of the lowest tops. DFT tried 1 of the lowest paths, and a lower one may exist. Moves between sites and conformers are taken to be faster than the step. One calculator jumped between all these structures, which is the likely cause of any warning on its trajectory's energy.", "known_errors": ["Against 15 barriers of small molecules on Ru, Rh, Ir and NiAl, derived from measurements (three are those of functionals that match molecular beams, one of them RPBE), the mean absolute error was 0.41 eV (46% of the mean size) in rev-vdW-DF2, 0.50 (55%) in r²SCAN+rVV10, 0.35 (39%) in optB88-vdW and 0.16 (18%) in RPBE. On average rev-vdW-DF2 put the 7 from the gas 0.56 eV (77%) too low, the 5 splittings on the surface 0.29 eV (31%) too low and the 3 recombinations 0.28 eV (22%) too high. In rev-vdW-DF2, 29 differences between them of over 0.2 eV (0.87 on average) were 58% off, and 86% had the right sign. So rev-vdW-DF2 missed our pass mark (0.2 eV and 25%, with differences under 50% off and 85% right in sign). RPBE met it. Trends between faces are barely tested. No measured case had a halogen, a precursor or a large ligand, or was on Mo or a silicide.", "A random 162 steps were searched again on PET-MAD alone, about three times as hard and from another seed. In rev-vdW-DF2 its top was over 0.1 eV lower (about 14% of a typical barrier) in 24, and that much higher in 11. Only 10 of the lower ones were converged saddles that lead to the products, and those were at most 0.5 eV lower.", "As a test of the program alone, VASP made r²SCAN+rVV10 single points on the same structures for 1099 steps of smaller fragments without spin. Its barriers differed from our DFT code's by a mean 0.004 eV (0.6% of their mean size), and by at most 0.03."], "outcome": "The top is a saddle that was converged on DFT's forces, with a negative curvature along its mode. DFT relaxations from its two sides gave the structures before and after it. Those could stop at 0.05 eV/Å, so either may be a shelf and no true minimum.", "top_above_the_reactants_eV": {"rev-vdW-DF2": 0.57, "r²SCAN+rVV10": 0.58, "optB88-vdW": 0.55, "RPBE": 0.59, "range": "0.04 eV, 7% of their mean size (0.03 eV without RPBE)"}, "reaction_energy_eV": {"rev-vdW-DF2": -0.03, "r²SCAN+rVV10": -0.07, "optB88-vdW": -0.02, "RPBE": -0.08, "range": "0.06 eV, of values near zero (0.05 eV without RPBE)", "signs": "too near zero to tell"}, "rates": {"about": "By transition-state theory, at kT/h over the highest in free energy of the top and the two sides, with no tunnelling, diffusion or count of equivalent paths. Where two fragments meet, a constant is per site, and is to be multiplied by both coverages. The adsorbate's atoms vibrate harmonically on a rigid slab, with imaginary modes and those under 50 cm⁻¹ raised to that, which understates the entropy of what is loosely bound.", "°C": [200, 300, 400], "forward": {"rev-vdW-DF2_zero_point_change_to_the_top_eV": -0.05, "rev-vdW-DF2_prefactor_over_the_top_at_300_°C_per_s": "8.0e+12", "log10_rate_constant_per_s": {"rev-vdW-DF2": [7.4, 8.4, 9.1], "r²SCAN+rVV10": [7.2, 8.3, 9.0], "optB88-vdW": [7.5, 8.5, 9.2], "RPBE": [7.1, 8.2, 8.9], "range": [0.4, 0.3, 0.3], "range_without_RPBE": [0.3, 0.2, 0.2]}}, "backward": {"rev-vdW-DF2_zero_point_change_to_the_top_eV": -0.02, "rev-vdW-DF2_prefactor_over_the_top_at_300_°C_per_s": "2.4e+12", "log10_rate_constant_per_s": {"rev-vdW-DF2": [6.3, 7.4, 8.1], "r²SCAN+rVV10": [5.7, 6.9, 7.7], "optB88-vdW": [6.5, 7.5, 8.3], "RPBE": [5.4, 6.6, 7.5], "range": [1.1, 0.9, 0.8], "range_without_RPBE": [0.8, 0.6, 0.6]}}}, "in_rev-vdW-DF2": {"apart": {"CFC(O)O*": "O to 1 Ir; C to 2 Ir", "CC(O)O*": "C to 3 Ir; O to 1 Ir", "F*": "F to 1 Ir"}, "along_the_path": {"before": {"eV_against_the_top_on_the_structures_mesh": -0.55, "parting_C4–F5_Å": 1.38, "bonded": "O to 1 Ir; C to 2 Ir"}, "top": {"eV_against_the_top_on_the_structures_mesh": 0.0, "parting_C4–F5_Å": 1.97, "bonded": "O to 1 Ir; C to 2 Ir; F to 1 Ir"}, "after": {"eV_against_the_top_on_the_structures_mesh": -0.55, "parting_C4–F5_Å": 3.19, "bonded": "O to 1 Ir; C to 3 Ir; F to 1 Ir"}}, "at_the_top": {"bonds_to_the_slab_Å": {"O1–Ir(s)": [2.06], "C4–Ir(s)": [1.96, 1.96], "F5–Ir(s)": [2.1]}, "own_bonds_Å": {"O1–C2": 1.34, "C2–O3": 1.2, "C2–C4": 1.51}, "bader_charge_e": -1.06, "bader_charges_e": {"O1": -0.95, "C2": 1.64, "O3": -1.05, "C4": -0.17, "F5": -0.54}, "work_function_eV": {"clean": 5.75, "with_it": 6.75}, "d_band_centre_of_the_bonded_atoms_when_clean_eV": -2.13, "largest_move_of_a_slab_atom_Å": 0.12, "wavenumbers_cm-1": "280i 70 135 159 164 248 320 389 459 552 698 700 941 1028 1716", "structure_Å": "O1 0.00 0.00 2.16; C2 0.00 -1.25 2.63; O3 0.00 -1.57 3.79; C4 0.00 -2.18 1.43; F5 0.00 -4.04 2.07; Ir(s) -0.01 0.19 0.11; Ir(s) -1.41 -2.23 0.07; Ir(s) 1.41 -2.24 0.07; Ir(s) 0.00 -4.63 0.06"}}, "run_times": ["a search for a fragment's poses with the learned potential PET-MAD (101 atoms): 808 s on 16 vCPUs (AMD EPYC).", "a search for a step's saddles with the learned potential PET-MAD (101 atoms): 536 s on 16 vCPUs (Intel Xeon).", "rev-vdW-DF2 search for a saddle and its ends in our DFT code, with the learned potential PET-MAD choosing the steps (101 atoms): 656 s on 16 vCPUs (Intel Xeon).", "rev-vdW-DF2 relaxation of a slab in our DFT code (96 atoms): 58 s on 16 vCPUs (AMD EPYC).", "rev-vdW-DF2 single point on a slab in our DFT code, with a search for lower electronic states, 3 runs (96 to 101 atoms): 30 to 905 s each on 16 vCPUs (AMD EPYC, Intel Xeon).", "r²SCAN+rVV10 single point on a slab in our DFT code, with a search for lower electronic states, 2 runs (96 to 101 atoms): 206 to 391 s each on 16 vCPUs (AMD EPYC, Intel Xeon).", "optB88-vdW single point on a slab in our DFT code, with a search for lower electronic states, 2 runs (96 to 101 atoms): 52 to 363 s each on 16 vCPUs (AMD EPYC, Intel Xeon).", "RPBE single point on a slab in our DFT code, with a search for lower electronic states, 2 runs (96 to 101 atoms): 39 to 60 s each on 16 vCPUs (AMD EPYC).", "searches for saddles and their ends with a learned potential, and not DFT (101 atoms): 34 s on one shared H100.", "rev-vdW-DF2 force constants of an adsorbate by finite differences in our DFT code (101 atoms): 874 s on 16 vCPUs (AMD EPYC)."]}